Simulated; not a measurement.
{"formula": "Ce6Pt11In14", "space_group": "C2/m", "property": "a calculation that gave no result", "of": {"calculation": "the analysis of the shells"}, "method": {"name": "the analysis of the shells, for the crystal as relaxed in r²SCAN", "program": "dft"}, "notes": ["The remaining notes are on the crystal's structure and ground state.", "r²SCAN leaves the 4f electron of trivalent Ce at the Fermi level, which can make an insulator a metal. A partly filled 4f shell has several states in r²SCAN, and a calculation can end in one that is up to 0.1 eV per atom above the lowest.", "r²SCAN can give a metal moments that are too large, or that the real one lacks, and can choose the wrong order."], "caution": "The crystal's structure or ground state is in some doubt; see the notes after the results.", "structure": {"cell": {"a": 22.842, "b": 4.454, "c": 15.211, "beta": 119.5}, "sites": [["Ce", "4i", 0.1197, 0, 0.858], ["Ce", "4i", 0.1379, 0, 0.1311], ["Ce", "4i", 0.3692, 0, 0.6837], ["Pt", "2a", 0, 0, 0], ["Pt", "4i", 0.0264, 0, 0.2003], ["Pt", "4i", 0.0612, 0, 0.4044], ["Pt", "4i", 0.2409, 0, 0.3556], ["Pt", "4i", 0.3234, 0, 0.9603], ["Pt", "4i", 0.3593, 0, 0.2808], ["In", "4i", 0.0651, 0, 0.6005], ["In", "4i", 0.2035, 0, 0.5064], ["In", "4i", 0.2314, 0, 0.7452], ["In", "4i", 0.2615, 0, 0.0812], ["In", "4i", 0.3827, 0, 0.4742], ["In", "4i", 0.4648, 0, 0.0711], ["In", "4i", 0.4861, 0, 0.3025]], "relaxed_in": "r²SCAN", "starting_structure": "a calculated one from the Open Quantum Materials Database"}, "ground_state": {"method": "r²SCAN", "program": "dft", "energy_above_hull_meV_per_atom": 40, "magnetic_order": "ferromagnetic", "kind_of_order_is_decided_in_this_method": false}, "notes_on_the_results": {"notes": ["The DFT code has no result, since this run didn't finish.", "The remaining notes are on the crystal's structure and ground state.", "The magnetic order is undecided, since the lowest states are too close to rank with confidence."]}, "run_times": {"this_calculation": ["r²SCAN single point with density of states, with its SCF unconverged (31 atoms, 8×8×8 k-mesh, 15×15×15 k-mesh for the density of states, spin-polarised): 93 min on 32 vCPUs (Intel Xeon).", "r²SCAN single point with density of states, out of memory (31 atoms, 8×8×8 k-mesh, 15×15×15 k-mesh for the density of states, spin-polarised): 7 s on 32 vCPUs (Intel Xeon).", "r²SCAN single point with density of states, out of memory (31 atoms, 13×13×13 k-mesh, 15×15×15 k-mesh for the density of states, spin-polarised): 55 s on 16 vCPUs (Intel Xeon).", "r²SCAN single point with density of states (31 atoms, 8×8×8 k-mesh, 15×15×15 k-mesh for the density of states, spin-polarised): 83 min on 32 vCPUs (AMD EPYC).", "Together these used 94 vCPU-hours."]}}